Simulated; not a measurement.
{"formula": "C4H2OS4", "space_group": "P2_1/c", "property": "Bader charges", "method": {"name": "r²SCAN+rVV10, with Bader's analysis of the density", "program": "our DFT code", "known_error": "In our tests on over 100 crystals, our DFT code's and VASP's mean charges of an element differed by 0.01 e in the median, and by about 0.3 e at most, in perchlorates, where our DFT code's match a calculation with all the electrons."}, "notes": ["Sites are numbered by element in the order of the structure's list, and are given only where an element's atoms differ by 0.05 e or more.", "A Bader charge is not an oxidation state: in a salt it's usually smaller, and in an alloy it also counts how the atoms share the space.", "Our own script averages the atoms' charges, and gives any maximum of the density on a bond between two like atoms of a non-metal or metalloid to those atoms.", "The remaining notes are on the crystal's structure and ground state.", "In a crystal of molecules, the gap in r²SCAN+rVV10 was typically 35 to 45% narrower than by G₀W₀ in our tests."], "values": {"mean_charges_e": {"C": 0.01, "H": 0.11, "O": -1.19, "S": 0.23}, "charges_of_unlike_sites_e": {"C1": 0.86, "C2": -0.31, "C3": -0.31, "C4": -0.19, "S1": 0.24, "S2": 0.33, "S3": 0.15, "S4": 0.22}, "mean_basin_volumes_Å3": {"C": 9.0, "H": 5.3, "O": 17.5, "S": 23.8}}, "structure": {"cell": {"a": 7.743, "b": 3.892, "c": 21.301, "beta": 97.52}, "sites": [["C", "4e", 0.0194, 0.2326, 0.1003], ["C", "4e", 0.2233, 0.0472, 0.8428], ["C", "4e", 0.2873, 0.0435, 0.9051], ["C", "4e", 0.4493, 0.6306, 0.6526], ["H", "4e", 0.3439, 0.6991, 0.1617], ["H", "4e", 0.4111, 0.1379, 0.1557], ["O", "4e", 0.1497, 0.1224, 0.5886], ["S", "4e", 0.0157, 0.6118, 0.3215], ["S", "4e", 0.1578, 0.6231, 0.4578], ["S", "4e", 0.3593, 0.2136, 0.7904], ["S", "4e", 0.4963, 0.2125, 0.9264]], "relaxed_in": "r²SCAN+rVV10", "starting_structure": "a measured one from the Crystallography Open Database"}, "ground_state": {"method": "r²SCAN+rVV10", "program": "our DFT code", "energy_above_hull_meV_per_atom": 284, "magnetic_order": "none"}, "notes_on_the_results": {"notes": ["The remaining notes are on the crystal's structure and ground state.", "Its volume ends 5% smaller than in the measured structure from which it began. The calculation leaves out thermal and zero-point expansion."]}, "run_times": {"this_property": ["Our DFT code, r²SCAN+rVV10 single point with Bader charges (44 atoms, 70 k-points): 25 s on 16 vCPUs (AMD EPYC)."]}}